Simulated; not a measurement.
{"formula": "Na2Ca3CeSe6", "space_group": "C2/m", "property": "spin–orbit splittings at the band edges", "method": {"name": "r²SCAN with spin–orbit coupling", "program": "dft", "known_error": "In our tests on 11 semiconductors with no atom heavier than tellurium, r²SCAN's split-off energies were typically 5% under the measured ones (in Carrier and Wei, arXiv:cond-mat/0403409), while its gaps are usually too narrow, and its spin splittings have had only one test against measurement (Sakano et al., arXiv:1205.3005)."}, "notes": ["The bands, and so the gap, were made self-consistent with spin–orbit coupling, with no atom moved.", "The crystal has an inversion, which with time reversal keeps every level twofold, so no band's spins are split.", "Coordinates of k are in the reciprocal axes of the conventional cell.", "The remaining notes are on the crystal's structure and ground state.", "r²SCAN leaves the 4f electron of trivalent Ce at the Fermi level, which can make an insulator a metal. A partly filled 4f shell has several states in r²SCAN, and a calculation can end in one that is up to 0.1 eV per atom above the lowest."], "caution": "The crystal's structure or ground state is in some doubt; see the notes after the results.", "values": {"r²SCAN_gap_without_the_coupling_eV": 1.04, "r²SCAN_gap_with_the_coupling_eV": 0.91, "valence_top_at": "Γ", "conduction_bottom_at": "zone-boundary point k = (0, 0, 0.5)", "valence_split_off_energy_eV": 0.28, "valence_spin_splitting_meV": 0, "valence_spin_splitting_coefficient_α_eV_Å": 0, "conduction_spin_splitting_meV": 0, "conduction_spin_splitting_coefficient_α_eV_Å": 0}, "structure": {"cell": {"a": 7.241, "b": 12.525, "c": 7.197, "beta": 109.54}, "sites": [["Na", "4g", 0, 0.166, 0], ["Ca", "2c", 0, 0, 0.5], ["Ca", "4h", 0, 0.3302, 0.5], ["Ce", "2b", 0, 0.5, 0], ["Se", "4i", 0.2636, 0, 0.2473], ["Se", "8j", 0.244, 0.3395, 0.2505]], "relaxed_in": "r²SCAN+rVV10", "starting_structure": "a calculated one from the Alexandria database"}, "ground_state": {"method": "r²SCAN+rVV10", "program": "dft", "energy_above_hull_meV_per_atom": 11, "magnetic_order": "none"}, "notes_on_the_results": {"notes": ["Without the coupling, the valence edge at Γ has three levels within 35 meV. With it, the second pair of levels there lies 16 meV lower than the first, and the third 284 meV lower. That fits one threefold level which the crystal field has split, with a split-off energy of 276 meV, though the levels' orbitals weren't examined.", "Without the coupling, the conduction edge isn't a threefold level that lies clear of the other bands, so it gets no split-off energy.", "The remaining notes are on the crystal's structure and ground state.", "At its size, the gap in r²SCAN+rVV10 is typically 20 to 40% too narrow, by our tests, and can be under half the real one.", "Its Ce comes out tetravalent, with no moment, which is doubtful in a compound without N, O, F or Cl: in our tests Ce was trivalent in all 30 such compounds that had a gap and a measured structure, though most of their formulas ask for that. So the real crystal, if it exists, may have moments on Ce, and then a narrower gap or none, whatever the method's usual error."]}, "run_times": {"this_property": ["r²SCAN single point, 2 runs (12 atoms): 15 s (36 k-points) and 22 s (150 k-points) on 4 vCPUs.", "r²SCAN single point with band energies (12 atoms, 36 k-points, bands at 84 k-points): 12 s on 16 vCPUs (AMD EPYC).", "r²SCAN single point with band energies (12 atoms, 36 k-points, bands at 16 k-points): 14 s on 4 vCPUs (AMD EPYC).", "r²SCAN+SOC single point with band energies (12 atoms, 36 k-points, with a search for the band edges over many further k-points): 15 s on 16 vCPUs (AMD EPYC).", "Together these used 11 vCPU-minutes."]}}